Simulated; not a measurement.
{"formula": "Ba2ScGaS5", "space_group": "Cmc2_1", "property": "spin–orbit splittings at the band edges", "method": {"name": "r²SCAN with spin–orbit coupling", "program": "dft", "known_error": "In our tests on 11 semiconductors with no atom heavier than tellurium, r²SCAN's split-off energies were typically 5% under the measured ones (in Carrier and Wei, arXiv:cond-mat/0403409), while its gaps are usually too narrow, and its spin splittings have had only one test against measurement (Sakano et al., arXiv:1205.3005)."}, "notes": ["The bands, and so the gap, were made self-consistent with spin–orbit coupling, with no atom moved.", "Coordinates of k are in the reciprocal axes of the conventional cell.", "The remaining notes are on the crystal's structure and ground state.", "The gap in r²SCAN+rVV10 is typically 20 to 30% too narrow, by our tests."], "caution": "Some of these results are doubtful; see the notes after them.", "values": {"r²SCAN_gap_without_the_coupling_eV": 2.22, "r²SCAN_gap_with_the_coupling_eV": 2.19, "valence_top_at": "Γ", "conduction_bottom_at": "zone-boundary point k = (0, 1, 0)", "valence_spin_splitting_meV": 0, "valence_spin_splitting_coefficient_α_eV_Å": "under 0.05", "conduction_spin_splitting_meV": 0, "conduction_spin_splitting_coefficient_α_eV_Å": "under 0.05"}, "structure": {"cell": {"a": 3.939, "b": 17.882, "c": 12.702}, "sites": [["Ba", "4a", 0, 0.1199, 0], ["Ba", "4a", 0, 0.1321, 0.3676], ["Sc", "4a", 0, 0.2083, 0.662], ["Ga", "4a", 0, 0.4392, 0.2514], ["S", "4a", 0, 0.0513, 0.6503], ["S", "4a", 0, 0.2945, 0.0319], ["S", "4a", 0, 0.3141, 0.304], ["S", "4a", 0, 0.3449, 0.6809], ["S", "4a", 0, 0.5002, 0.4036]], "relaxed_in": "r²SCAN+rVV10", "starting_structure": "a calculated one from the Alexandria database"}, "ground_state": {"method": "r²SCAN+rVV10", "program": "dft", "energy_above_hull_meV_per_atom": 17, "magnetic_order": "none"}, "notes_on_the_results": {"notes": ["Without the coupling, the valence edge at Γ has three levels within 84 meV. With it, the second pair of levels there lies 39 meV lower than the first, and the third 146 meV lower. The closest fit to one threefold level has a split-off energy of 102 meV. That doesn't count as a value, since without the coupling another level lies only 59 meV beyond them, and may be among those pairs.", "Without the coupling, the conduction edge isn't a threefold level that lies clear of the other bands, so it gets no split-off energy.", "Spins at the valence edge: the band's two branches lie within 1 meV of each other. Near Γ they have no splitting that is linear in k, or one with a coefficient under 0.05 eV Å. The fit gives about 0.008, which is too small to be resolved here.", "Spins at the conduction edge: the band's two branches lie within 1 meV of each other. Near the zone-boundary point k = (0, 1, 0) they have no splitting that is linear in k, or one with a coefficient under 0.05 eV Å. The fit gives about 0.008, which is too small to be resolved here."]}, "run_times": {"this_property": ["r²SCAN single point (18 atoms, 24 k-points): 20 s on 4 vCPUs (AMD EPYC).", "r²SCAN single point (18 atoms, 120 k-points): 16 s on 16 vCPUs (AMD EPYC).", "r²SCAN single point with band energies (18 atoms, 24 k-points, bands at 48 k-points): 17 s on 16 vCPUs (AMD EPYC).", "r²SCAN single point with band energies (18 atoms, 24 k-points, bands at 9 k-points): 26 s on 4 vCPUs (AMD EPYC).", "r²SCAN+SOC single point with band energies (18 atoms, 24 k-points, with a search for the band edges over many further k-points): 86 s on 16 vCPUs (AMD EPYC).", "Together these used 35 vCPU-minutes."]}}